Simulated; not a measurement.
{"formula": "Ce3ScHf2P6", "space_group": "C2/m", "property": "relaxed structure and formation energy", "method": {"name": "r²SCAN", "program": "dft", "known_error": "On compounds other than oxides and halides in our tests, it missed measured formation enthalpies by 0.06 eV per atom and volumes by 1.6% on average. Its competing phases and elements may have used any of our builds. Put on one zero, their energies agreed within 0.13 meV per atom in nine of ten, but about one magnetic run in fifty ended in another state."}, "notes": ["A learned potential took the relaxation's first steps, and DFT finished it. No distortion of lower symmetry was looked for, except any that an order of spins or orbitals brings, so the crystal may be unstable against one.", "The values with spin–orbit coupling rest on a further run, with no atom moved and the spins started along c. All the others leave it out.", "The hull is built from a list of measured and predicted phases of these elements, in the same method. Most of those were relaxed by a learned potential and then loosely by DFT, which in a few left the potential's cell as it was.", "In our tests the cohesive energies of 22 transition metals missed by 0.4 eV per atom on average, and a compound carries its elements' errors in proportion.", "The states at the Fermi level are averaged over about 0.1 eV.", "A label such as Ce1 counts that element's sites, in the structure's order.", "Our list of phases has no other structure of this formula, so none was compared.", "r²SCAN leaves the 4f electron of trivalent Ce at the Fermi level, which can make an insulator a metal. A partly filled 4f shell has several states in r²SCAN, and a calculation can end in one that is up to 0.1 eV per atom above the lowest.", "r²SCAN can give a metal moments that are too large, or that the real one lacks, and can choose the wrong order.", "The moment on Ce is the spin alone, without the orbital moment, which opposes the spin and is usually larger."], "caution": "Some of these results are doubtful; see the notes after them.", "values": {"formation_energy_eV_per_atom": -1.633, "energy_above_hull_meV_per_atom": 18, "cohesive_energy_eV_per_atom": 5.72, "band_gap_eV": 0.0, "states_at_fermi_level_per_eV_per_atom": 0.7, "unenhanced_sommerfeld_coefficient_mJ_per_K2_per_mol_of_atoms": 1.65, "density_g_per_cm3": 6.47, "volume_Å3_per_atom": 21.55, "magnetic_order": "antiferromagnetic", "kind_of_order_is_decided_in_this_method": false, "net_moment_μB_per_formula_unit": 0.0, "formation_energy_with_spin_orbit_eV_per_atom": -1.632, "band_gap_with_spin_orbit_eV": 0.0, "states_at_fermi_level_with_spin_orbit_per_eV_per_atom": 0.79, "dimensions_of_bonding": 3, "is_polar": false, "nearest_neighbours_Å": {"Hf–P": 2.67, "Sc–P": 2.69, "Ce–P": 2.88}, "neighbours": {"Ce1": "6 P (2 at 2.88 and 4 at 2.90 Å) and 6 Ce (4 at 3.91 and 2 at 3.93 Å) [CeP₆ octahedron, angles 85 to 95°]", "Ce2": "6 P (2 at 2.89 and 4 at 2.90 Å), 6 Ce (1 at 3.88, 2 at 3.91 and 3 at 3.93 Å) and 2 Sc at 3.95 Å [CeP₆ octahedron, angles 85 to 96°]", "Sc": "6 P (2 at 2.69 and 4 at 2.70 Å) [ScP₆ octahedron, angles 86 to 94°]", "Hf": "6 P at 2.67 Å [HfP₆ octahedron, angles 85 to 94°]", "P1": "2 Hf at 2.67 Å, 1 Sc at 2.69 Å and 3 Ce (1 at 2.88 and 2 at 2.90 Å)", "P2": "2 Hf at 2.67 Å, 1 Sc at 2.70 Å and 3 Ce (1 at 2.89 and 2 at 2.90 Å)"}, "shortest_distances_of_other_pairs_Å": {"Hf–Hf": 3.91, "Sc–Hf": 3.91, "Ce–Hf": 3.96}, "lowest_mixture_of_other_formulas": [{"formula": "CeP", "space_group": "Fm-3m", "share_of_atoms": 0.5, "formation_energy_eV_per_atom": -1.767, "structure_is_from": "the Materials Project"}, {"formula": "HfP", "space_group": "P6_3/mmc", "share_of_atoms": 0.25, "formation_energy_eV_per_atom": -1.437, "structure_is_from": "the Materials Project"}, {"formula": "Sc2HfP3", "space_group": "C2/m", "share_of_atoms": 0.25, "formation_energy_eV_per_atom": -1.633, "structure_is_from": "Alexandria"}], "energy_above_that_mixture_meV_per_atom": 18}, "structure": {"cell": {"a": 6.78, "b": 11.744, "c": 6.878, "beta": 109.19}, "sites": [["Ce", "2a", 0, 0, 0], ["Ce", "4g", 0, 0.3347, 0], ["Sc", "2d", 0, 0.5, 0.5], ["Hf", "4h", 0, 0.1669, 0.5], ["P", "4i", 0.2371, 0, 0.7205], ["P", "8j", 0.2423, 0.3318, 0.7221]], "relaxed_in": "r²SCAN", "before_relaxation": {"source": "a calculated one from the Alexandria database", "space_group": "C2/m", "cell": {"a": 6.729, "b": 11.657, "c": 6.746, "beta": 109.42}, "sites": [["Ce", "2a", 0, 0, 0], ["Ce", "4g", 0, 0.3345, 0], ["Sc", "2d", 0, 0.5, 0.5], ["Hf", "4h", 0, 0.167, 0.5], ["P", "4i", 0.2403, 0, 0.7264], ["P", "8j", 0.2435, 0.3324, 0.7276]]}}, "notes_on_the_results": {"notes": ["Through its 6 P, each Ce shares edges with 6 Ce, 2 Sc and 4 Hf, and corners with 2 Sc and 4 Hf. Through its 6 P, Sc shares edges with 6 Ce and 6 Hf, and corners with 6 Ce. Through its 6 P, Hf shares edges with 6 Ce, 3 Sc and 3 Hf, and corners with 6 Ce.", "The formation energy is relative to fcc Ce, hcp Sc (ferromagnetic in r²SCAN, unlike the real metal; the moments lower that metal by about 40 meV per Sc atom), hcp Hf and black P (measured enthalpies usually start from red P or else from white P, which lies higher).", "The magnetic order is undecided, since the lowest states are too close to rank with confidence."]}, "run_times": {"relaxation_and_ground_state": ["The learned potential PET-MAD, first guess at the structure, which DFT may not use (12 atoms): 11 s on 4 vCPUs (AMD EPYC).", "r²SCAN single point (12 atoms, 32 k-points, spin-polarised): 65 s on 4 vCPUs (AMD EPYC).", "r²SCAN single point, 23 runs (spin-polarised): from 29 s (12 atoms, 135 k-points, light settings) to 84 min (24 atoms, 196 k-points) on 16 vCPUs, summing to 4.4 h.", "r²SCAN single point, 3 runs (24 atoms, spin-polarised): from 6.2 min to 31 min (both of those: 256 k-points) on 32 vCPUs (AMD EPYC), summing to 45 min.", "r²SCAN relaxation, 2 runs (12 atoms, 180 k-points, spin-polarised): 3.2 min (6 steps) and 18 min (4 steps) on 16 vCPUs (Intel Xeon).", "r²SCAN relaxation, 3 runs (spin-polarised, 4 steps): from 9.2 min (12 atoms, 360 k-points) to 15 min (24 atoms, 90 k-points) on 32 vCPUs (AMD EPYC), summing to 38 min.", "r²SCAN single point (12 atoms, 135 k-points, light settings): 9 s on 4 vCPUs (AMD EPYC).", "r²SCAN single point, 4 runs (24 atoms, 90 k-points, spin-polarised, light settings): 31 to 64 s each on 16 vCPUs, summing to 3.0 min.", "r²SCAN relaxation, with its SCF unconverged, 3 runs (spin-polarised): from 1.7 min (24 atoms, 90 k-points) to 3.0 min (12 atoms, 180 k-points) on 16 vCPUs, summing to 7.5 min.", "r²SCAN single point, with its SCF unconverged, 2 runs (24 atoms, 256 k-points, spin-polarised): 3.8 to 8.1 min each on 16 vCPUs.", "r²SCAN single point with band energies, with its SCF unconverged (24 atoms, 256 k-points, bands at 149 k-points, spin-polarised): 3.6 min on 16 vCPUs (AMD EPYC).", "r²SCAN single point with band energies (24 atoms, 256 k-points, bands at 149 k-points, spin-polarised): 10 min on 16 vCPUs (Intel Xeon).", "r²SCAN single point with density of states (24 atoms, 45 k-points, 360-point k-mesh for the density of states, spin-polarised): 6.6 min on 16 vCPUs (Intel Xeon).", "r²SCAN+SOC single point with density of states (24 atoms, 45 k-points, 360-point k-mesh for the density of states): 3.0 h on 16 vCPUs (Intel Xeon).", "Together these used 179 vCPU-hours."]}}